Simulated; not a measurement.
{"step": "CuI* + Si(CH3)3* → Cu* + SiI(CH3)3*", "face": "Cu(111)", "about": "Part of a network of reactions for the thermal atomic layer deposition of Cu on itself. The slab was cut from the crystal at rev-vdW-DF2's lattice (a = 3.608 Å), and is 6.2 Å thick, with its lowest 50% of atoms held. In rev-vdW-DF2's tests of this slab with Cl, CO and an adatom, a finer k-mesh than the energies' moved an energy of adsorption by up to 0.02 eV (1.4%), a wider cell (where the site was the same) by 0.03 eV (2.2%), and more held layers by 0.04 eV (3.0%), where the percentages are of those energies' mean size.", "method": "Plane-wave PAW DFT in our DFT code. rev-vdW-DF2 made the structures and vibrations, from starts that learned potentials proposed, and r²SCAN+rVV10, optB88-vdW and RPBE are single points on those structures. optB88-vdW is close kin to rev-vdW-DF2, so their agreement shows little, and RPBE has no dispersion, so it binds large fragments too weakly. A star marks what is adsorbed. Each fragment is alone in its cell on a clean face, where a film that grows is crowded and rough. Energies are electronic, with no zero-point energy unless they say so. The slab is Cu64, with its lowest 32 atoms held, in a cell of 0.90 nm² by 25 Å, with a dipole correction. Its k-mesh is 2×2 shifted for structures and 4×4 shifted for energies, which are extrapolated from a Gaussian smearing of 0.2 eV. Each energy had a search for lower electronic states. rev-vdW-DF2's also tested for a magnet, and the other methods have spin only where it found one. Wavenumbers are with the slab held still, so by the reduced mass the stretch of a bond to one of its atoms is too low, by up to about half where that atom is much the lighter. Reactants and products are each at their lowest found, and apart, from runs that aren't among those timed here. For a metal complex that any cycle doses, a whole silane, H2, O2, O3 and N2O, that is only among the forms in which it lands from the gas. Atoms count as bonded within 1.22 times the sum of their covalent radii plus 0.1 Å, and hollows of different stacking aren't told apart.", "search": "The learned potential PET-MAD began 18 scans and 40 guesses with the bonds half made, and refined the lowest, which it also tried at 24 other places. Another learned potential climbed from 32 copies of the lowest tops. DFT tried 2 of the lowest paths, and a lower one may exist. Moves between sites and conformers are taken to be faster than the step. One calculator jumped between all these structures, which is the likely cause of any warning on its trajectory's energy.", "known_errors": ["Against 15 barriers of small molecules on Ru, Rh, Ir and NiAl, derived from measurements (three are those of functionals that match molecular beams, one of them RPBE), the mean absolute error was 0.41 eV (46% of the mean size) in rev-vdW-DF2, 0.50 (55%) in r²SCAN+rVV10, 0.35 (39%) in optB88-vdW and 0.16 (18%) in RPBE. On average rev-vdW-DF2 put the 7 from the gas 0.56 eV (77%) too low, the 5 splittings on the surface 0.29 eV (31%) too low and the 3 recombinations 0.28 eV (22%) too high. In rev-vdW-DF2, 29 differences between them of over 0.2 eV (0.87 on average) were 58% off, and 86% had the right sign. So rev-vdW-DF2 missed our pass mark (0.2 eV and 25%, with differences under 50% off and 85% right in sign). RPBE met it. Trends between faces are barely tested. No measured case had a halogen, a precursor or a large ligand, or was on Mo or a silicide.", "In all 26 whole reactions that were checked against tabulated enthalpies (of metal halides, carbonyls and RuO₄), all four methods put the way from the gaseous precursor to the film too far uphill, by a mean 1.6 to 1.9 eV a molecule (47% to 57% of the mean size). Their spread doesn't show this error, and how it's shared among the steps is unknown.", "A random 162 steps were searched again on PET-MAD alone, about three times as hard and from another seed. In rev-vdW-DF2 its top was over 0.1 eV lower (about 14% of a typical barrier) in 24, and that much higher in 11. Only 10 of the lower ones were converged saddles that lead to the products, and those were at most 0.5 eV lower.", "As a test of the program alone, VASP made r²SCAN+rVV10 single points on the same structures for 1099 steps of smaller fragments without spin. Its barriers differed from our DFT code's by a mean 0.004 eV (0.6% of their mean size), and by at most 0.03."], "outcome": "The top is a saddle that was converged on DFT's forces, with a negative curvature along its mode. DFT relaxations from its two sides gave the structures before and after it. Those could stop at 0.05 eV/Å, so either may be a shelf and no true minimum. It's the highest point of a path of several stages, not all of which DFT followed.", "top_above_the_reactants_eV": {"rev-vdW-DF2": 1.38, "r²SCAN+rVV10": 1.67, "optB88-vdW": 1.34, "RPBE": 1.28, "range": "0.39 eV, 28% of their mean size (0.33 eV without RPBE)"}, "reaction_energy_eV": {"rev-vdW-DF2": 0.69, "r²SCAN+rVV10": 1.0, "optB88-vdW": 0.62, "RPBE": 0.27, "range": "0.73 eV, 113% of their mean size (0.38 eV without RPBE)", "signs": "agree"}, "rates": {"about": "By transition-state theory, at kT/h over the highest in free energy of the top and the two sides, with no tunnelling, diffusion or count of equivalent paths. Where two fragments meet, a constant is per site, and is to be multiplied by both coverages. The adsorbate's atoms vibrate harmonically on a rigid slab, with imaginary modes and those under 50 cm⁻¹ raised to that, which understates the entropy of what is loosely bound.", "°C": [200, 300, 400], "forward": {"rev-vdW-DF2_zero_point_change_to_the_top_eV": -0.01, "rev-vdW-DF2_prefactor_over_the_top_at_300_°C_per_s": "3.7e+12", "log10_rate_constant_per_s": {"rev-vdW-DF2": [-2.0, 0.5, 2.3], "r²SCAN+rVV10": [-5.1, -2.0, 0.2], "optB88-vdW": [-1.6, 0.9, 2.7], "RPBE": [-1.0, 1.4, 3.1], "range": [4.1, 3.4, 2.9], "range_without_RPBE": [3.5, 2.9, 2.5]}}, "backward": {"rev-vdW-DF2_zero_point_change_to_the_top_eV": -0.02, "rev-vdW-DF2_prefactor_over_the_top_at_300_°C_per_s": "2.5e+12", "log10_rate_constant_per_s": {"rev-vdW-DF2": [5.3, 6.6, 7.4], "r²SCAN+rVV10": [5.5, 6.8, 7.6], "optB88-vdW": [5.0, 6.3, 7.2], "RPBE": [1.9, 3.7, 5.0], "range": [3.6, 3.1, 2.6], "range_without_RPBE": [0.5, 0.5, 0.4]}}}, "in_rev-vdW-DF2": {"apart": {"CuI*": "Cu to 3 Cu; I to 2 Cu", "Si(CH3)3*": "Si to 3 Cu", "Cu*": "Cu to 3 Cu", "SiI(CH3)3*": "I to 1 Cu"}, "along_the_path": {"before": {"eV_against_the_top_on_the_structures_mesh": -1.37, "parting_Cu1–I2_Å": 2.59, "forming_I2–Si7_Å": 5.56, "bonded": "Cu to 3 Cu; I to 2 Cu; Si to 3 Cu"}, "top": {"eV_against_the_top_on_the_structures_mesh": 0.0, "parting_Cu1–I2_Å": 2.71, "forming_I2–Si7_Å": 3.03, "bonded": "Cu to 3 Cu; I to 2 Cu"}, "after": {"eV_against_the_top_on_the_structures_mesh": -0.97, "parting_Cu1–I2_Å": 2.55, "forming_I2–Si7_Å": 2.57, "bonded": "Cu to 3 Cu"}}, "at_the_top": {"bonds_to_the_slab_Å": {"Cu1–Cu(s)": [2.37, 2.43, 2.45], "I2–Cu(s)": [2.69, 2.87]}, "own_bonds_Å": {"Cu1–I2": 2.71, "I2–Si7": 3.03, "C3–Si7": 1.88, "Si7–C8": 1.88, "Si7–C12": 1.89}, "bader_charge_e": -0.01, "bader_charges_e": {"Cu1": 0.05, "I2": -0.27, "C3": -0.72, "Si7": 2.23, "C8": -0.73, "C12": -0.7}, "work_function_eV": {"clean": 5.02, "with_it": 3.94}, "d_band_centre_of_the_bonded_atoms_when_clean_eV": -2.44, "largest_move_of_a_slab_atom_Å": 0.13, "wavenumbers_cm-1": "112i 28 30 33 40 71 80 90 111 116 126 148 169 188 194 196 208 265 583 652 666 677 722 737 803 830 847 1204 1222 1234 1370 1381 1386 1398 1400 1414 2884 2910 2922 2973 2988 3002 3009 3026 3034", "structure_Å": "Cu1 0.00 0.00 1.87; I2 -0.94 -2.48 2.44; C3 -1.97 -7.02 3.16; H4 -1.48 -7.66 2.41; H5 -1.93 -7.52 4.14; H6 -3.02 -6.89 2.87; Si7 -1.09 -5.36 3.37; C8 0.75 -5.60 3.62; H9 1.21 -6.08 2.74; H10 1.27 -4.66 3.81; H11 0.89 -6.27 4.49; C12 -1.90 -4.60 4.90; H13 -1.33 -3.75 5.31; H14 -2.92 -4.26 4.69; H15 -1.96 -5.39 5.68; Cu(s) -1.21 -0.56 -0.09; Cu(s) 1.42 -0.57 -0.02; Cu(s) 0.12 1.63 0.05; Cu(s) -2.46 -2.80 0.02; Cu(s) 0.14 -2.80 0.00"}}, "notes": ["SiI(CH3)3* is taken as it lands from the gas, with no full bond from its Si to the slab. A form with one may be much lower, and may be the one in which it lands on another face."], "run_times": ["a search for a fragment's poses with the learned potential PET-MAD (66 atoms): 137 s on 16 vCPUs (AMD EPYC).", "a search for a step's saddles with the learned potential PET-MAD (79 atoms): 1,586 s on 16 vCPUs (AMD EPYC).", "rev-vdW-DF2 search for a saddle and its ends in our DFT code, with the learned potential PET-MAD choosing the steps, 2 runs (79 atoms): 1,016 to 4,303 s each on 16 vCPUs (AMD EPYC, Intel Xeon).", "rev-vdW-DF2 relaxation of a slab in our DFT code (64 atoms): 33 s on 16 vCPUs (AMD EPYC).", "rev-vdW-DF2 single point on a slab in our DFT code, with a search for lower electronic states, 3 runs (64 to 79 atoms): 22 to 835 s each on 16 vCPUs (AMD EPYC, Intel Xeon).", "r²SCAN+rVV10 single point on a slab in our DFT code, with a search for lower electronic states, 2 runs (64 to 79 atoms): 210 to 292 s each on 16 vCPUs (AMD EPYC).", "optB88-vdW single point on a slab in our DFT code, with a search for lower electronic states, 2 runs (64 to 79 atoms): 73 to 191 s each on 16 vCPUs (Intel Xeon).", "RPBE single point on a slab in our DFT code, with a search for lower electronic states, 2 runs (64 to 79 atoms): 50 to 70 s each on 16 vCPUs (AMD EPYC).", "searches for saddles and their ends with a learned potential, and not DFT (79 atoms): 19 s on one shared H100.", "rev-vdW-DF2 force constants of an adsorbate by finite differences in our DFT code, 3 runs (79 atoms): 775 to 1,405 s each on 16 vCPUs (Intel Xeon)."]}